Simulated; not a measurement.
{"formula": "LiBa4Sb3O12", "space_group": "Im-3m", "property": "dielectric response", "method": {"name": "r²SCAN perturbation theory, at 0 K", "program": "dft", "known_error": "In our tests against measurements, in r²SCAN, electronic permittivities of main-group and closed-shell compounds were typically 4% too high (65 crystals), and static ones from 20 to 40 were 16% off (20, mostly measured at room temperature)."}, "notes": ["The indices and the reflectance, at normal incidence, hold well below the gap and above the vibrations, and the polarisability is by Clausius and Mossotti's relation.", "Tensors have x along a and y in the plane of a and b, and a Born tensor is that of the atom at its site's listed position, with a row for each direction of the field. An element's sites are numbered in the structure's order.", "The listed frequencies are harmonic, at Γ and transverse, with each degenerate set given once. Stability away from Γ wasn't calculated.", "The values leave out spin–orbit coupling.", "The remaining notes are on the crystal's structure and ground state.", "The gap in r²SCAN is typically 20 to 30% too narrow, by our tests."], "values": {"static_permittivity": 24.6, "electronic_permittivity": 4.06, "ionic_permittivity": 20.5, "refractive_index": 2.01, "principal_refractive_indices": [2.014, 2.014, 2.014], "birefringence": 0.0, "reflectance_below_the_gap": 0.113, "electronic_polarisability_Å3_per_formula_unit": 33.7, "static_permittivity_tensor": [[24.6, 0, 0], [0, 24.6, 0], [0, 0, 24.6]], "electronic_permittivity_tensor": [[4.06, 0, 0], [0, 4.06, 0], [0, 0, 4.06]], "born_charges_e": [{"site": "Li", "mean": 1.4}, {"site": "Ba", "mean": 2.75, "tensor": [[2.75, -0.19, -0.19], [-0.19, 2.75, -0.19], [-0.19, -0.19, 2.75]]}, {"site": "Sb", "mean": 4.86, "tensor": [[3.48, 0, 0], [0, 5.55, 0], [0, 0, 5.55]]}, {"site": "O1", "mean": -2.46, "tensor": [[-3.92, 0, 0], [0, -1.73, 0], [0, 0, -1.73]]}, {"site": "O2", "mean": -2.03, "tensor": [[-2.04, 0, 0], [0, -2.03, 0], [0, 0, -2.03]]}], "infrared_active_frequencies_cm-1": [67, 138, 171, 205, 251, 325, 567, 706], "permittivity_that_each_adds": [6.31, 2.59, 2.38, 0.72, 7.54, 0.31, 0.55, 0.15], "other_optical_frequencies_cm-1": [63, 103, 107, 136, 220, 244, 256, 336, 360, 414, 493, 553, 701, 720], "highest_polar_longitudinal_frequency_cm-1": 735}, "structure": {"cell": {"a": 8.239}, "sites": [["Li", "2a", 0, 0, 0], ["Ba", "8c", 0.25, 0.25, 0.25], ["Sb", "6b", 0, 0.5, 0.5], ["O", "12d", 0.25, 0, 0.5], ["O", "12e", 0.269, 0, 0]], "relaxed_in": "r²SCAN", "starting_structure": "a calculated one from the Materials Project"}, "ground_state": {"method": "r²SCAN", "program": "dft", "energy_above_hull_meV_per_atom": 0, "magnetic_order": "none"}, "notes_on_the_results": {"notes": ["Of the 20.5 that the ions add to the mean permittivity, 7.54 comes from the vibration at 251 cm⁻¹ (kinetic energy 54% O, 28% Li and 17% Sb), 6.31 from that at 67 cm⁻¹ (74% Ba, 11% Sb and 10% Li) and 2.59 from that at 138 cm⁻¹ (48% Ba, 36% Sb and 15% O). The polar vibrations' mean frequency, weighted by what each adds and taken over inverse squares, is 108 cm⁻¹.", "The lowest optical vibration's kinetic energy is 100% Ba, and the highest one's 100% O.", "The structure's symmetry forbids piezoelectricity."]}, "run_times": {"this_property": ["r²SCAN DFPT Γ-point phonons, permittivity and Born charges with their ground state (20 atoms, 4×4×4 k-mesh, further k-points of its own for the field's response): 56 s on 16 vCPUs (Intel Xeon)."]}}